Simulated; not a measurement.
{"material": "amorphous SiO₂/largely crystalline HfO₂ with an oxide layer of 50% Ge and 50% Nb", "family": "dipole layers between amorphous silica and largely crystalline hafnia", "design": {"dopant": "Nb", "codopant": "Ge", "share": 50}, "added_cations_1e14_per_cm2": {"Ge": 3.63, "Nb": 3.63}, "method": "Learned potentials made this structure. NEP89 quenched the two films, and PET-MAD relaxed them, and then, with every mass set to 25 u, melted the middle of the stack at 5000 K, held it at 3200 K for 4.5 ps, cooled it to 1400 K in 9 ps and then to 100 K, and relaxed it. r²SCAN at 500 eV (PAW, Γ point, dipole correction) then relaxed it for up to 12 steps, towards 0.12 eV/Å. Atoms tagged 0 stayed where the potentials put them, and those tagged 2 moved as one body. The undoped stacks' and crystalline oxides' values were calculated beforehand in the DFT code, with the same PAW files. A threshold shift is the vacuum step of a blank, which is the same stack with a layer of HfO₂, less this stack's.", "check_against_measurements": "This method missed its check: for six elements, differences between mean shifts were 0.32 V off, where 0.25 was allowed and predicting no change gives 0.44. That supports a large change's direction, and not its size. The other quantities are unchecked. No measured shift was compared for Ge. No measured shift was compared for Nb.", "limits": "There is no silicon channel, gate metal or fixed charge, and the layer was put at the interface by hand. The potentials have no explicit long-range electrostatics. PET-MAD's energies favour large dipoles more than r²SCAN's do, so it probably exaggerates differences between layers. The slab's free faces can set its gap. The melt's height is fixed by an assumed volume for each oxide, which the added thickness mostly repeats.", "note": "This is one small glass. Its step scatters from glass to glass by 0.6 to 1.2 V, depending on the layer, so only the mean of many is a prediction. A state's shares are as the DFT code divides it among the atoms, and another division would give other shares.", "zero_of_the_shifts": "The blank only adds HfO₂ to HfO₂, which should shift nothing, yet its vacuum step lies 0.26 ± 0.05 V from that of the stack with no layer, for an unknown cause. So the zero of these shifts is unsure by about that much, and those from the blank were mostly more negative than the measured ones. This layer's mean shift is negative from the blank and positive from the stack with no layer, so the calculation doesn't show which way it moves a threshold.", "threshold_shift_of_all_cells_V": {"mean": -0.135, "standard_error": 0.064, "cells": 125, "mean_from_the_stack_with_no_layer": 0.124}, "r2SCAN": {"vacuum_step_hafnia_less_silica_eV": -1.363, "slab_gap_eV": 3.053, "highest_filled_state_shares": {"Si": 0.02, "O": 0.95, "Hf": 0.02, "Ge": 0.0, "Nb": 0.01}, "lowest_empty_state_shares": {"Si": 0.0, "O": 0.32, "Hf": 0.03, "Ge": 0.01, "Nb": 0.63}, "threshold_shift_V": -0.469, "largest_force_left_eV_per_angstrom": 0.094, "dopants": {"Ge": {"effective_coordination_number": 3.98, "oxygen_bond_angstrom": 1.763, "share_of_its_oxygens_on_Si": 0.43, "share_of_its_oxygens_on_Hf": 0.21}, "Nb": {"effective_coordination_number": 5.48, "oxygen_bond_angstrom": 1.973, "share_of_its_oxygens_on_Si": 0.19, "share_of_its_oxygens_on_Hf": 0.67}}, "Si_O_Si_bridges": 42, "oxygens_on_one_Si": 12, "O_O_bonds": 0}, "structure_from_the_learned_potentials": {"cell_angstrom": [10.5, 10.5, 30.0], "elements": "Si O O O O Si O Si O O O O O O O O Si O O O O Si Si O Si Si Si Si O O O O O O O O O Si O O O Si Si O O O Si O Si Si Si Si O O Si O O O O O O O Si Si O O Si Si O Si O O Hf O O O Hf O O Hf O Hf Hf Hf O O O Hf Hf Hf O O O O O O O O O O O Hf O Hf Hf O O O Hf Hf O Hf O Hf O O O O O Hf Hf O O O O O Hf O O O O Hf Hf O Hf O O O O O O O Hf Hf O O O O O O O O O Ge O Nb Ge Ge O Nb O Nb O O Nb Ge O O O O", "tags": "11111001100110100000000001110111011111111100100110011011011010110000000121211111112121121212121212212222112111111121222221222111221221112222122211111111111111111111111111", "positions_angstrom": [[1.616, 10.269, 11.821], [6.516, 3.894, 11.979], [8.566, 1.53, 11.328], [1.471, 8.743, 12.356], [4.273, 0.156, 10.69], [8.188, 0.898, 7.079], [1.486, 5.811, 5.43], [4.453, 0.336, 12.292], [7.247, 8.345, 14.793], [5.612, 6.841, 7.426], [10.018, 4.666, 8.689], [8.37, 3.684, 10.18], [8.036, 5.826, 14.118], [2.063, 1.444, 8.05], [8.758, 9.409, 10.711], [3.98, 1.221, 6.101], [5.26, 0.381, 6.672], [0.76, 6.857, 7.745], [5.217, 0.581, 8.273], [10.128, 4.132, 6.183], [8.543, 2.496, 7.406], [6.962, 6.324, 8.225], [1.515, 7.2, 6.339], [6.756, 0.891, 6.267], [4.861, 9.972, 9.381], [0.586, 8.178, 13.603], [9.51, 2.566, 10.499], [7.973, 2.244, 15.748], [9.312, 0.175, 6.105], [5.34, 1.637, 12.631], [7.979, 6.045, 11.53], [2.185, 4.725, 12.519], [3.102, 7.544, 6.553], [0.155, 0.382, 12.12], [5.172, 9.517, 12.958], [2.846, 0.45, 12.651], [6.258, 9.354, 9.96], [4.081, 3.524, 15.381], [1.699, 10.42, 10.206], [10.235, 1.633, 9.365], [6.517, 5.439, 9.56], [6.189, 2.892, 13.236], [1.259, 4.335, 6.143], [4.125, 8.691, 8.688], [1.346, 5.536, 10.153], [7.865, 5.227, 7.36], [2.407, 1.551, 6.42], [9.648, 7.652, 13.059], [8.937, 6.215, 12.818], [0.943, 5.465, 8.566], [9.067, 4.085, 7.438], [7.753, 9.179, 9.415], [7.433, 2.452, 14.191], [0.387, 9.993, 7.969], [9.077, 0.076, 11.812], [1.297, 2.924, 17.065], [1.448, 0.438, 5.724], [9.121, 3.311, 16.078], [5.226, 3.678, 14.274], [7.754, 7.709, 8.658], [0.334, 3.231, 11.173], [8.077, 10.421, 8.424], [7.301, 4.74, 10.819], [0.902, 4.708, 11.506], [0.643, 8.482, 5.786], [5.111, 9.277, 6.348], [0.287, 9.986, 6.346], [4.492, 8.036, 7.231], [2.027, 2.975, 5.686], [0.948, 0.635, 8.97], [1.867, 4.512, 7.646], [10.231, 5.316, 12.443], [8.302, 9.709, 23.032], [6.434, 6.557, 16.82], [4.421, 9.702, 24.518], [3.754, 9.46, 17.858], [9.854, 0.964, 20.411], [3.791, 7.067, 18.576], [8.39, 0.921, 18.983], [10.197, 4.668, 16.952], [3.296, 6.258, 20.916], [4.668, 7.794, 20.498], [0.467, 0.948, 24.128], [2.031, 9.897, 19.184], [7.186, 0.96, 22.748], [8.537, 6.12, 20.837], [9.074, 6.333, 16.565], [5.718, 0.955, 24.142], [7.301, 6.138, 19.185], [3.059, 6.193, 23.037], [0.641, 4.42, 18.844], [1.612, 9.695, 24.556], [6.104, 7.829, 19.01], [4.421, 6.197, 24.519], [0.564, 6.198, 20.45], [1.613, 6.193, 24.556], [3.546, 5.076, 15.558], [6.866, 6.209, 24.57], [1.616, 2.694, 24.555], [3.15, 4.465, 19.015], [4.471, 4.453, 22.554], [0.469, 7.946, 24.133], [4.467, 0.95, 22.556], [0.468, 4.446, 24.132], [1.914, 2.73, 19.138], [3.275, 9.652, 20.785], [4.424, 2.705, 24.511], [8.506, 2.773, 20.806], [7.181, 2.71, 18.963], [10.029, 8.012, 20.4], [5.805, 0.968, 18.696], [4.657, 0.998, 20.452], [0.543, 4.655, 15.055], [9.846, 4.415, 20.446], [9.714, 0.96, 22.545], [3.286, 2.695, 20.904], [9.718, 7.954, 22.549], [4.471, 7.945, 22.56], [9.671, 9.709, 24.503], [5.718, 4.455, 24.144], [8.304, 6.209, 23.037], [5.869, 6.15, 20.744], [7.189, 7.957, 22.752], [6.867, 2.706, 24.564], [6.864, 9.706, 24.561], [8.536, 9.709, 20.904], [4.653, 4.444, 20.415], [5.801, 9.717, 20.594], [1.94, 0.945, 22.741], [9.672, 6.203, 24.51], [3.317, 1.174, 18.887], [8.302, 2.71, 23.033], [3.057, 9.696, 23.039], [6.085, 4.505, 18.893], [7.258, 9.687, 19.192], [1.578, 7.051, 14.222], [9.716, 4.457, 22.548], [1.944, 7.944, 22.747], [7.189, 4.462, 22.753], [1.94, 4.445, 22.742], [1.258, 8.054, 18.994], [9.674, 2.705, 24.505], [5.72, 7.953, 24.146], [3.057, 2.697, 23.034], [0.203, 9.228, 14.785], [8.569, 0.698, 15.847], [8.595, 8.022, 18.972], [8.546, 10.325, 13.315], [1.385, 6.068, 17.233], [4.37, 2.596, 16.664], [0.415, 1.426, 14.647], [6.936, 2.413, 16.959], [5.811, 2.669, 20.555], [1.706, 1.873, 15.722], [4.581, 8.114, 15.43], [1.944, 6.119, 18.942], [7.707, 6.78, 15.582], [5.719, 9.22, 14.6], [8.632, 4.448, 18.71], [4.975, 7.944, 17.273], [0.774, 0.937, 18.864], [4.606, 0.658, 17.044], [2.732, 0.578, 16.297], [2.711, 2.926, 14.658], [2.048, 5.245, 14.365], [9.692, 0.158, 14.636], [0.547, 2.705, 20.652], [5.345, 0.317, 15.307], [6.139, 9.477, 17.256], [0.542, 9.761, 20.674]]}, "structure_after_r2SCAN": {"cell_angstrom": [10.5, 10.5, 30.0], "elements": "Si O O O O Si O Si O O O O O O O O Si O O O O Si Si O Si Si Si Si O O O O O O O O O Si O O O Si Si O O O Si O Si Si Si Si O O Si O O O O O O O Si Si O O Si Si O Si O O Hf O O O Hf O O Hf O Hf Hf Hf O O O Hf Hf Hf O O O O O O O O O O O Hf O Hf Hf O O O Hf Hf O Hf O Hf O O O O O Hf Hf O O O O O Hf O O O O Hf Hf O Hf O O O O O O O Hf Hf O O O O O O O O O Ge O Nb Ge Ge O Nb O Nb O O Nb Ge O O O O", "tags": "11111001100110100000000001110111011111111100100110011011011010110000000121211111112121121212121212212222112111111121222221222111221221112222122211111111111111111111111111", "positions_angstrom": [[1.467, 10.247, 11.815], [6.349, 3.96, 11.916], [8.48, 1.542, 11.198], [1.254, 8.75, 12.396], [4.156, 0.15, 10.621], [8.188, 0.898, 7.079], [1.486, 5.811, 5.43], [4.288, 0.369, 12.214], [6.966, 8.435, 14.751], [5.612, 6.841, 7.426], [10.018, 4.666, 8.689], [8.337, 3.757, 10.209], [7.757, 5.888, 14.034], [2.063, 1.444, 8.05], [8.75, 9.386, 10.675], [3.98, 1.221, 6.101], [5.26, 0.381, 6.672], [0.76, 6.857, 7.745], [5.217, 0.581, 8.273], [10.128, 4.132, 6.183], [8.543, 2.496, 7.406], [6.962, 6.324, 8.225], [1.515, 7.2, 6.339], [6.756, 0.891, 6.267], [4.861, 9.972, 9.381], [0.345, 8.267, 13.66], [9.478, 2.613, 10.487], [7.597, 2.228, 15.629], [9.312, 0.175, 6.105], [5.078, 1.742, 12.47], [7.806, 6.13, 11.478], [2.009, 4.919, 12.581], [3.102, 7.544, 6.553], [0.033, 0.424, 12.071], [5.063, 9.577, 12.845], [2.699, 0.433, 12.618], [6.253, 9.376, 9.975], [3.784, 3.563, 15.281], [1.617, 10.358, 10.207], [10.278, 1.693, 9.377], [6.445, 5.43, 9.506], [5.919, 2.954, 13.131], [1.259, 4.335, 6.143], [4.125, 8.691, 8.688], [1.303, 5.573, 10.155], [7.865, 5.227, 7.36], [2.407, 1.551, 6.42], [9.408, 7.73, 13.13], [8.732, 6.302, 12.787], [0.943, 5.465, 8.566], [9.067, 4.085, 7.438], [7.737, 9.176, 9.4], [7.132, 2.421, 14.063], [0.387, 9.993, 7.969], [8.973, 0.104, 11.732], [0.889, 2.967, 16.884], [1.448, 0.438, 5.724], [8.712, 3.32, 15.952], [4.944, 3.712, 14.186], [7.754, 7.709, 8.658], [0.252, 3.308, 11.233], [8.077, 10.421, 8.424], [7.203, 4.776, 10.794], [0.77, 4.819, 11.516], [0.643, 8.482, 5.786], [5.111, 9.277, 6.348], [0.287, 9.986, 6.346], [4.492, 8.036, 7.231], [2.027, 2.975, 5.686], [0.948, 0.635, 8.97], [1.867, 4.512, 7.646], [10.053, 5.461, 12.361], [7.591, 9.715, 22.786], [6.042, 6.601, 16.684], [3.71, 9.708, 24.273], [3.201, 9.424, 17.626], [9.225, 0.967, 20.171], [3.207, 7.045, 18.338], [7.775, 0.926, 18.765], [9.776, 4.713, 16.724], [2.606, 6.295, 20.652], [4.017, 7.835, 20.258], [-0.244, 0.954, 23.883], [1.394, 9.884, 18.91], [6.476, 0.966, 22.503], [7.882, 6.15, 20.613], [8.734, 6.421, 16.452], [5.008, 0.961, 23.897], [6.668, 6.154, 18.947], [2.348, 6.199, 22.792], [0.055, 4.449, 18.651], [0.901, 9.701, 24.311], [5.476, 7.871, 18.791], [3.71, 6.203, 24.274], [-0.087, 6.204, 20.252], [0.902, 6.199, 24.311], [3.3, 5.114, 15.552], [6.155, 6.215, 24.325], [0.905, 2.7, 24.31], [2.548, 4.454, 18.828], [3.76, 4.459, 22.309], [-0.242, 7.952, 23.888], [3.756, 0.956, 22.311], [-0.243, 4.452, 23.887], [1.311, 2.719, 18.942], [2.61, 9.644, 20.525], [3.713, 2.711, 24.266], [7.836, 2.786, 20.571], [6.582, 2.747, 18.766], [9.38, 8.01, 20.17], [5.214, 0.958, 18.49], [4.008, 0.998, 20.223], [0.172, 4.662, 14.875], [9.196, 4.434, 20.217], [9.003, 0.966, 22.3], [2.62, 2.674, 20.672], [9.008, 7.96, 22.304], [3.76, 7.951, 22.314], [8.96, 9.715, 24.258], [5.007, 4.461, 23.899], [7.593, 6.215, 22.792], [5.202, 6.179, 20.507], [6.478, 7.963, 22.506], [6.156, 2.712, 24.319], [6.153, 9.712, 24.316], [7.885, 9.709, 20.67], [4.039, 4.452, 20.19], [5.152, 9.729, 20.379], [1.229, 0.951, 22.495], [8.962, 6.209, 24.265], [2.697, 1.146, 18.65], [7.591, 2.716, 22.788], [2.346, 9.702, 22.794], [5.454, 4.518, 18.668], [6.631, 9.708, 18.974], [1.297, 7.158, 14.353], [9.005, 4.463, 22.303], [1.234, 7.95, 22.502], [6.478, 4.468, 22.508], [1.23, 4.451, 22.497], [0.628, 8.027, 18.752], [8.964, 2.711, 24.26], [5.009, 7.959, 23.901], [2.346, 2.703, 22.789], [-0.034, 9.372, 14.793], [8.219, 0.698, 15.761], [7.967, 8.036, 18.736], [8.348, 10.361, 13.194], [1.01, 6.02, 17.003], [3.956, 2.576, 16.537], [0.002, 1.592, 14.469], [6.502, 2.426, 16.772], [5.152, 2.676, 20.324], [1.329, 1.978, 15.514], [4.206, 8.136, 15.188], [1.353, 6.113, 18.786], [7.359, 6.852, 15.483], [5.426, 9.275, 14.53], [8.004, 4.482, 18.514], [4.411, 7.895, 17.054], [0.152, 0.942, 18.618], [4.089, 0.621, 16.831], [2.273, 0.603, 16.026], [2.389, 3.048, 14.531], [1.746, 5.346, 14.418], [9.388, 0.236, 14.563], [-0.122, 2.71, 20.413], [4.916, 0.384, 15.112], [5.571, 9.485, 17.008], [-0.098, 9.762, 20.409]]}, "run_times": ["melt and quench of 2 cells with the learned potential PET-MAD, 64 runs (170 atoms): 2,487 to 5,472 s each on 4 vCPUs (AMD EPYC, Intel Xeon).", "r²SCAN relaxation, 128 runs (170 atoms): 121 to 1,749 s each on 16 vCPUs (AMD EPYC, Intel Xeon).", "HSE06 single point, 4 runs (170 atoms): 461 to 986 s each on 16 vCPUs (AMD EPYC, Intel Xeon)."]}